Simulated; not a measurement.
{"formula": "Rb2PbPu3O12", "space_group": "P-1", "property": "magnetic ground state among collinear orders", "method": {"name": "r²SCAN+U (U = 1 eV on Pu)", "program": "dft", "known_error": "Our tests don't give its error for the magnetic order of a compound of Np or Pu, and it can choose the wrong order, or give one to a crystal that really has none."}, "notes": ["The moments are spins alone, and a site's is that within a sphere whose radius is about 0.4 of its atom's shortest bond.", "A label such as Pu2 counts that element's sites, in the structure's order.", "The values with spin–orbit coupling rest on a further run, with no atom moved and the spins started along c. All the others leave it out. A small change in an actinide's spin doesn't show that the coupling matters little.", "The moments on plutonium are the spins alone, without the orbital moment, which opposes the spin and is usually as large or larger. The real moments on plutonium, and their order, may be quite different, or they may vanish.", "With spin–orbit coupling a gap in r²SCAN+U is usually too narrow, so it needn't be nearer the real one than the gap without."], "caution": "Some of these results are doubtful; see the notes after them.", "values": {"magnetic_order": "ferrimagnetic", "kind_of_order_is_decided_in_this_method": false, "net_moment_μB_per_formula_unit": 2.0, "magnetisation_T": 0.076, "site_moments_μB": {"Pu2": -1.08, "Pu3": 1.65, "Pu1": 1.14, "O4": 0.06, "O5": -0.1, "O2": -0.06, "O3": 0.05, "O6": -0.1}, "with_spin_orbit": {"sizes_of_spin_moments_μB": {"Pu": {"from": 0.98, "to": 1.53}}, "net_spin_moment_μB_per_formula_unit": 1.91}, "without_it_on_the_same_k_points": {"sizes_of_spin_moments_μB": {"Pu": {"from": 1.08, "to": 1.65}}, "net_spin_moment_μB_per_formula_unit": 2.0}, "list_of_orders": [{"order": "spins opposed in all of the Pu2–Pu3 pairs at 3.91 Å, all of the Pu1–Pu2 pairs at 3.96 Å, none of the Pu2–Pu3 pairs at 6.13 Å and all of the Pu1–Pu3 pairs at 6.14 Å", "energy_meV_per_magnetic_atom": -2.7}, {"order": "the ground state's order (spins opposed in all of the Pu2–Pu3 pairs at 3.91 Å, all of the Pu1–Pu2 pairs at 3.96 Å, all of the Pu2–Pu3 pairs at 6.13 Å and none of the Pu1–Pu3 pairs at 6.14 Å)", "energy_meV_per_magnetic_atom": -2.5}, {"order": "spins opposed in half of the Pu2–Pu3 pairs at 3.91 Å, half of the Pu1–Pu2 pairs at 3.96 Å, half of the Pu2–Pu3 pairs at 6.13 Å and all of the Pu1–Pu3 pairs at 6.14 Å", "energy_meV_per_magnetic_atom": -1.1}, {"order": "parallel spins", "energy_meV_per_magnetic_atom": 0}]}, "structure": {"cell": {"a": 7.206, "b": 7.332, "c": 7.346, "alpha": 65.25, "beta": 65.02, "gamma": 65.05}, "sites": [["Rb", "2i", 0.3424, 0.3961, 0.3998], ["Pb", "1a", 0, 0, 0], ["Pu", "1b", 0, 0, 0.5], ["Pu", "1c", 0, 0.5, 0], ["Pu", "1d", 0.5, 0, 0], ["O", "2i", 0.0031, 0.6871, 0.6841], ["O", "2i", 0.199, 0.9821, 0.6037], ["O", "2i", 0.2037, 0.5983, 0.9808], ["O", "2i", 0.2261, 0.2558, 0.8799], ["O", "2i", 0.2339, 0.8775, 0.2549], ["O", "2i", 0.4953, 0.1368, 0.1513]], "relaxed_in": "r²SCAN+U (U = 1 eV on Pu)", "starting_structure": "a calculated one from the Alexandria database"}, "ground_state": {"method": "r²SCAN+U", "program": "dft", "energy_above_hull_meV_per_atom": 66}, "notes_on_the_results": {"notes": ["By their coarse meshes of k-points, the list's energies can be several meV off.", "The crystal's relaxation moved far from the starting structure.", "The crystal's relaxation began in space group R-3m with 18 atoms in the primitive cell, and didn't keep that symmetry.", "The magnetic order is undecided, since the lowest states are too close to rank with confidence. One of them has opposed spins and no net moment, and the values are for another. Spins are opposed in all of the Pu2–Pu3 pairs at 3.91 Å and in none of the Pu1–Pu3 pairs at 3.91 Å.", "This is the lowest state found from 21 collinear starts. The list's distances and energies, per Pu, are from rougher runs with fewer k-points, on the structure relaxed from parallel spins. With the full k-points, and relaxed only where that promised a gain, this state lies 2.6 meV per Pu below parallel spins. Relaxing this order promised next to no gain, so its structure is the one to which the parallel start relaxed. The gap depends on the order: in r²SCAN+U and on the same k-points, another state, with opposed spins and no net moment, has a gap that is 0.06 eV wider. The list leaves out further states, from −0.9 up.", "The electrons with a U may settle in several states, and this is the lowest that a search found in this cell. The orbitals with a U have less symmetry than the starting structure, and the atoms were free to follow. An order of f orbitals can distort a crystal far more here than it really does."]}}